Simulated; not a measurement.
{"formula": "LiEuSiO4", "space_group": "P2_1/c", "property": "effective masses", "method": {"name": "r²SCAN without spin–orbit coupling or phonons, as the bare bands' conductivity masses, averaged over each edge's carriers at 300 K", "program": "The DFT code and BoltzTraP2 26.3.1"}, "notes": ["A carrier's mass is the harmonic mean over directions.", "The distance to the next band is the least at one k-point, among the states within 0.1 eV of the edge.", "A density-of-states mass is that of one band with both spins which would hold as many carriers.", "Spin–orbit coupling on its heavy atoms can change the masses markedly.", "The moments are held in their order, which a real crystal may have lost at 300 K. Another order, even of nearly the same energy, can halve or double a heavy mass.", "Coordinates of k are in the reciprocal axes of the conventional cell.", "The remaining notes are on the crystal's structure and ground state.", "r²SCAN puts Eu's filled 4f levels too high, which narrows the gap of a compound of divalent Eu or closes it, and its volume can be 5% too small. It also binds trivalent Eu too weakly, by about 0.6 eV for each Eu atom beyond its usual error, in our test against measurement.", "Beside the open 4f shell of trivalent Ce, Eu or Yb, the gap in r²SCAN usually opens at the 4f levels, and was 4 to 8 times too narrow in our tests on five oxides.", "r²SCAN can choose the wrong magnetic order, or give one to a crystal that really has none."], "caution": "Some of these results are doubtful; see the notes after them.", "structure": {"cell": {"a": 5.488, "b": 6.252, "c": 10.972, "beta": 112.92}, "sites": [["Li", "4e", 0.0729, 0.1341, 0.4289], ["Eu", "4e", 0.449, 0.6211, 0.6501], ["Si", "4e", 0.0899, 0.6521, 0.3577], ["O", "4e", 0.1759, 0.6624, 0.9709], ["O", "4e", 0.2195, 0.0673, 0.9429], ["O", "4e", 0.2313, 0.6609, 0.251], ["O", "4e", 0.229, 0.1399, 0.2218]], "relaxed_in": "r²SCAN", "starting_structure": "a guess, made by putting other elements into another crystal's structure, and relaxing or resizing it with learned potentials"}, "values": {"electron_mass_mₑ": 19, "electron_masses_by_direction_mₑ": {"along a": 9.4, "along b": 38, "normal to the ab plane": 43}, "electron_density_of_states_mass_mₑ": 10, "effective_density_of_conduction_states_at_300_K_per_cm3": 8.4e+20, "conduction_bottom_at": "near k = (0.5, 0.44, 0)", "distance_to_the_next_conduction_band_of_its_spin_eV": 0.0, "distance_to_the_conduction_bottom_of_the_other_spin_eV": 3.9, "hole_mass_mₑ": 24, "hole_masses_by_direction_mₑ": {"at 8° from c": 14, "along b": 34, "at 8° from the normal to the bc plane": 42}, "hole_density_of_states_mass_mₑ": 15, "effective_density_of_valence_states_at_300_K_per_cm3": 1.5e+21, "valence_top_at": "near k = (0.12, 0.1, 0.15)", "distance_to_the_next_valence_band_of_its_spin_eV": 0.0, "distance_to_the_valence_top_of_the_other_spin_eV": 0.49}, "ground_state": {"method": "r²SCAN", "program": "dft", "energy_above_hull_meV_per_atom": 5, "magnetic_order": "ferromagnetic", "kind_of_order_is_decided_in_this_method": false}, "notes_on_the_results": {"notes": ["HSE06 puts the conduction bottom at zone-boundary point k = (0.5, 0.5, 0), so the electrons' masses may differ from these.", "HSE06 puts the valence top at Γ, so the holes' masses may differ from these.", "The gap of these bands, 0.67 eV, is well under HSE06's, 3.55, so their edges may be other states than the real ones, or have other shapes.", "The remaining notes are on the crystal's structure and ground state.", "Learned potentials relaxed some other structures of this formula and put them higher, and DFT didn't calculate them, so one may still be lower.", "Its Eu has a moment of about 6 μB, which marks it as trivalent, or nearly so. The real trivalent ion has no moment in its ground state, since its orbital moment, which is left out here, cancels its spin. r²SCAN also puts its one empty majority-spin 4f level at or just above the Fermi level, which closes any real gap or makes it far too narrow.", "The magnetic order is undecided, since the lowest states are too close to rank with confidence.", "The gap depends on the order: in r²SCAN and on the same k-points, another state, with opposed spins and no net moment, has a gap that is 0.05 eV wider."], "on_the_method": {"known_error": "We have no test on magnets or on bands as narrow as its electrons' and holes', whose masses depend strongly on the functional, and whose real carriers often hop as small polarons."}}, "run_times": {"this_property": ["r²SCAN single point with band energies, 8 runs (28 atoms, 126 k-points, spin-polarised): from 13 s (bands at 2 k-points) to 1.7 min (bands at 160 k-points) on 16 vCPUs, summing to 9.1 min.", "BoltzTraP2, band interpolation and Boltzmann transport (28 atoms, 18 bands, 258 irreducible k-points): 10 s on 4 vCPUs (Intel Xeon).", "Together these used 2.4 vCPU-hours."]}}